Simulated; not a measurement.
{"formula": "Ce2AmN3", "space_group": "Immm", "property": "orbital make-up of the electronic states", "method": {"name": "r²SCAN, with Löwdin's projections of the states", "program": "our DFT code", "known_error": "In our tests on 61 crystals, our DFT code and VASP agreed within 0.05 eV on a centre and 1 point on a share nine times in ten, but another choice of orbitals often changes a share by 10 to 60% of itself, and typically moves a centre by 0.1 eV, or by 0.3 for an early metal's d and 0.7 for a metal's p."}, "notes": ["Our DFT code projects the states on free atoms' orbitals, made orthogonal by Löwdin's method, and our own script averages over energy, so counts and shares are approximate.", "A shell's centre is the mean energy of the middle 80% of its filled states, over all its element's atoms, and its marks are the means around their 10% and 90% points. Its count includes its share of the bonds, so a formally empty shell has one too.", "What a shell has below the lowest energy that is counted, as in the 2s bands of N, O and F, is left out, so its count can be short.", "Energies are from the Fermi level, and states are counted down to −12 eV. A shell may have gaps between its marks, so its centre is a mean and needn't be a level. Weight in a distant band can pull a mark far out, and the centre too.", "In reality the 5f states of Am are much changed by spin–orbit coupling and by correlation, which are left out, so their figures are only a rough guide.", "Densities of states are of both spins, and are converged to about 5%, except beside narrow peaks and in dips. Those at the Fermi level are averaged over about 0.1 eV, so beside a steep edge they take in its tail.", "The rest of the states lies in shells that aren't named, such as most elements' outer s, or in no orbital, as between the atoms. Most metals' empty p shells aren't projected on, so their neighbours' counts and shares take in part of that weight.", "The d shells of Ce and Am are wide enough to take in part of the neighbours' states, so their weight in the filled states and at the Fermi level can be too high.", "These states are calculated without spin–orbit coupling, which would split Ce 4f.", "The remaining notes are on the crystal's structure and ground state.", "Nearly all the compounds of Am from which the hull is built are copies of like elements' compounds, so a missing competing phase is likelier than usual.", "r²SCAN leaves the 4f electron of trivalent Ce at the Fermi level, which can make an insulator a metal. A partly filled 4f shell has several states in r²SCAN, and a calculation can end in one that is up to 0.1 eV per atom above the lowest.", "A partly filled 5f shell has several states in r²SCAN, and a calculation can end in one that is up to 0.1 eV per atom above the lowest, with another gap and another ranking of the magnetic orders. In our tests, r²SCAN's volumes for metals with moments on americium ran from 4 to 15% too large. In our tests against measurement, r²SCAN bound trivalent americium too weakly, by about 0.8 eV for each Am atom, and tetravalent by 0.4. So it can make americium divalent where it really isn't.", "The ground state's moments on americium are the spins alone, without the orbital moments that spin–orbit coupling brings. In trivalent americium, the usual kind, the orbital moment cancels the spin, so americium may really have no moment.", "DFT can miss strong correlation in the 5f bands of americium, so the real states at the Fermi level may be quite different.", "r²SCAN can give a metal moments that are too large, or that the real one lacks, and can choose the wrong order."], "values": {"filled_shells": {"Ce 5d": {"electrons_per_atom": 1.7, "centre_eV": -2.8, "lower_mark_eV": -4.2, "upper_mark_eV": -0.7}, "Ce 4f": {"electrons_per_atom": 1.0, "centre_eV": -1.24, "lower_mark_eV": -3.2, "upper_mark_eV": 0.0}, "Am 6d": {"electrons_per_atom": 1.4, "centre_eV": -2.65, "lower_mark_eV": -4.0, "upper_mark_eV": -0.7}, "Am 5f": {"electrons_per_atom": 6.4, "centre_eV": -0.83, "lower_mark_eV": -1.9, "upper_mark_eV": -0.4}, "N 2p": {"electrons_per_atom": 3.9, "centre_eV": -2.89, "lower_mark_eV": -4.0, "upper_mark_eV": -1.9}}, "states_at_the_fermi_level_per_eV_per_atom": 1.16, "mean_states_per_eV_per_atom_in_ranges_from_the_fermi_level": {"−1.5 to 0 eV": 0.91, "−0.3 to 0 eV": 0.59, "0 to 0.3 eV": 1.14, "0 to 1.5 eV": 2.96}, "shares_at_the_fermi_level_percent": {"Ce 4f": 69, "Am 5f": 20, "Ce 5d": 5, "N 2p": 3, "Am 6d": 2, "the rest": 1}, "states_at_the_fermi_level_per_eV_per_atom_of_its_element": {"Ce 5d": 0.17, "Ce 4f": 2.41, "Am 6d": 0.16, "Am 5f": 1.4, "N 2p": 0.065}}, "structure": {"cell": {"a": 3.563, "b": 5.073, "c": 10.704}, "sites": [["Ce", "4i", 0, 0, 0.334], ["Am", "2a", 0, 0, 0], ["N", "2d", 0.5, 0, 0.5], ["N", "4j", 0.5, 0, 0.1723]], "relaxed_in": "r²SCAN", "starting_structure": "a guess, made by putting other elements into another crystal's structure, with its cell estimated from like compounds, by learned potentials and a fit to DFT's volumes"}, "ground_state": {"method": "r²SCAN", "program": "our DFT code", "energy_above_hull_meV_per_atom": 5, "magnetic_order": "antiferromagnetic"}, "notes_on_the_results": {"notes": ["Within 1.5 eV of the Fermi level the density of states, per eV and atom and averaged over about 0.1 eV, is highest (5.65) at +0.75 eV. It stays above half of that from +0.58 to +1.33 eV. Within 1.5 eV of the Fermi level it is lowest (0.067) at −1.30 eV."]}, "run_times": {"this_property": ["Our DFT code, r²SCAN single point with density of states (12 atoms, 280 k-points, 1,404-point k-mesh for the density of states, spin-polarised): 3.2 min on 16 vCPUs (Intel Xeon)."]}}